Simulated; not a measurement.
{"material": "amorphous Fe₉₀Nb₅Ta₅", "nominal_atomic_percent": {"Fe": 90.0, "Nb": 5.0, "Ta": 5.0}, "how_its_cells_were_made": "The learned potential PET-OMat-S 1.0 cooled 4 melts of about 100 atoms (starting temperature 1500 to 1600 K) at 36 to 110 K/ps, with its pressure corrected to DFT's, to 45% of their starting temperature, and then to 300 K in a few ps. VASP, in r²SCAN at one k-point, with collinear spin from a ferromagnetic start, then relaxed each glass's atoms and volume at 0 K. So fast a quench leaves more disorder than a real glass has, and the composition may really crystallise or unmix.", "cell": "Number 3 of 4. One cell's values scatter about the glass's.", "atoms_in_the_cell": {"Fe": 90, "Nb": 5, "Ta": 5}, "structure": {"method": "A learned potential's quench, relaxed in r²SCAN by VASP.", "cubic_cell_side_angstrom": 10.797, "positions_angstrom": {"Fe": [[1.97, 5.1, 8.33], [9.35, 6.83, 0.35], [8.0, 0.94, 2.61], [6.41, 5.74, 3.42], [1.53, 7.75, 8.29], [10.2, 1.62, 7.02], [7.65, 1.39, 6.52], [7.1, 9.1, 8.95], [8.97, 2.37, 0.76], [0.18, 4.94, 3.69], [0.77, 8.57, 6.15], [9.01, 4.57, 9.94], [1.84, 9.16, 2.14], [9.49, 1.75, 9.34], [9.31, 2.98, 3.19], [0.24, 9.54, 3.95], [4.61, 2.63, 10.79], [9.38, 1.1, 4.64], [6.83, 3.59, 10.27], [8.63, 9.47, 3.75], [5.51, 2.66, 8.21], [5.52, 7.12, 10.02], [3.1, 2.51, 4.75], [6.38, 5.18, 8.2], [9.63, 8.86, 9.75], [3.47, 2.74, 2.14], [6.4, 8.18, 4.19], [8.28, 10.71, 0.07], [2.79, 6.62, 10.08], [0.08, 0.4, 0.04], [10.51, 0.63, 2.51], [8.05, 3.16, 8.05], [2.3, 0.63, 3.06], [0.49, 5.36, 0.51], [7.56, 9.12, 6.32], [9.67, 10.05, 5.99], [7.45, 6.66, 5.72], [10.49, 3.89, 8.07], [5.5, 9.84, 10.56], [2.57, 9.19, 4.6], [8.64, 10.62, 8.13], [7.09, 5.83, 0.56], [6.69, 9.84, 2.14], [7.52, 8.36, 0.34], [9.4, 3.5, 5.73], [6.9, 1.16, 9.37], [8.67, 5.25, 4.2], [0.26, 9.99, 8.09], [9.45, 7.98, 7.47], [9.62, 9.31, 1.47], [2.59, 5.0, 5.27], [6.61, 10.7, 4.73], [5.39, 2.08, 5.76], [3.72, 8.27, 0.83], [5.13, 6.02, 5.71], [8.01, 7.32, 2.56], [1.42, 7.11, 4.24], [3.43, 1.53, 7.08], [8.75, 5.43, 7.26], [9.07, 4.85, 1.73], [5.74, 7.64, 1.78], [4.18, 8.63, 8.73], [1.4, 1.19, 8.53], [4.73, 8.75, 5.79], [6.75, 4.14, 6.06], [6.31, 1.22, 0.86], [2.43, 4.66, 2.91], [3.89, 0.08, 1.24], [0.58, 3.08, 10.05], [4.49, 4.74, 9.56], [4.03, 0.68, 9.34], [7.29, 2.56, 4.39], [0.75, 7.94, 0.12], [4.04, 6.33, 7.94], [2.77, 9.83, 7.25], [3.99, 0.18, 5.19], [2.81, 7.27, 6.21], [2.3, 1.56, 0.2], [10.58, 6.29, 9.04], [6.08, 7.58, 7.45], [7.97, 6.83, 9.15], [2.54, 4.19, 0.23], [0.71, 2.72, 4.41], [1.54, 3.18, 6.7], [4.11, 4.04, 6.86], [2.96, 2.96, 8.91], [4.79, 4.13, 4.09], [2.13, 6.65, 1.69], [4.49, 9.54, 3.19], [9.59, 7.56, 5.0]], "Nb": [[5.58, 10.62, 7.45], [6.82, 3.48, 2.13], [1.28, 0.51, 5.66], [4.59, 5.29, 1.31], [2.23, 9.76, 10.05]], "Ta": [[0.68, 2.92, 1.8], [3.9, 7.0, 3.63], [10.51, 7.18, 2.55], [5.17, 1.32, 3.2], [0.29, 5.81, 6.3]]}}, "density": {"method": "The volume that VASP's r²SCAN gave after the learned potential's quench.", "known_error": "Against 31 measured amorphous metals it was 3% high on average, and its root-mean-square error in a change was 9%.", "g_per_cm3": 8.44}}